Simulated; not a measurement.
{"material": "amorphous SiO₂/largely crystalline HfO₂ with an oxide layer of 75% V and 25% Mg", "family": "dipole layers between amorphous silica and largely crystalline hafnia", "design": {"dopant": "Mg", "codopant": "V", "share": 75}, "added_cations_1e14_per_cm2": {"Mg": 1.81, "V": 5.44}, "method": "Learned potentials made this structure. NEP89 quenched the two films, and PET-MAD relaxed them, and then, with every mass set to 25 u, melted the middle of the stack at 5000 K, held it at 3200 K for 4.5 ps, cooled it to 1400 K in 9 ps and then to 100 K, and relaxed it. r²SCAN at 500 eV (PAW, Γ point, dipole correction) then relaxed it for up to 12 steps, towards 0.12 eV/Å. Atoms tagged 0 stayed where the potentials put them, and those tagged 2 moved as one body. The undoped stacks' and crystalline oxides' values were calculated beforehand in the DFT code, with the same PAW files. A threshold shift is the vacuum step of a blank, which is the same stack with a layer of HfO₂, less this stack's.", "check_against_measurements": "This method missed its check: for six elements, differences between mean shifts were 0.32 V off, where 0.25 was allowed and predicting no change gives 0.44. That supports a large change's direction, and not its size. The other quantities are unchecked. No measured shift was compared for V.", "limits": "There is no silicon channel, gate metal or fixed charge, and the layer was put at the interface by hand. The potentials have no explicit long-range electrostatics. PET-MAD's energies favour large dipoles more than r²SCAN's do, so it probably exaggerates differences between layers. The slab's free faces can set its gap. The melt's height is fixed by an assumed volume for each oxide, which the added thickness mostly repeats.", "note": "This is one small glass. Its step scatters from glass to glass by 0.6 to 1.2 V, depending on the layer, so only the mean of many is a prediction. A state's shares are as the DFT code divides it among the atoms, and another division would give other shares.", "zero_of_the_shifts": "The blank only adds HfO₂ to HfO₂, which should shift nothing, yet its vacuum step lies 0.26 ± 0.05 V from that of the stack with no layer, for an unknown cause. So the zero of these shifts is unsure by about that much, and those from the blank were mostly more negative than the measured ones. This layer's mean shift is negative from the blank and positive from the stack with no layer, so the calculation doesn't show which way it moves a threshold.", "threshold_shift_of_all_cells_V": {"mean": -0.154, "standard_error": 0.07, "cells": 122, "mean_from_the_stack_with_no_layer": 0.121}, "r2SCAN": {"vacuum_step_hafnia_less_silica_eV": -1.3, "slab_gap_eV": 2.223, "highest_filled_state_shares": {"Si": 0.0, "O": 0.94, "Hf": 0.06, "V": 0.0, "Mg": 0.0}, "lowest_empty_state_shares": {"Si": 0.0, "O": 0.24, "Hf": 0.02, "V": 0.73, "Mg": 0.0}, "threshold_shift_V": -0.613, "largest_force_left_eV_per_angstrom": 0.117, "dopants": {"Mg": {"effective_coordination_number": 4.64, "oxygen_bond_angstrom": 2.053, "share_of_its_oxygens_on_Si": 0.33, "share_of_its_oxygens_on_Hf": 0.67}, "V": {"effective_coordination_number": 3.84, "oxygen_bond_angstrom": 1.726, "share_of_its_oxygens_on_Si": 0.31, "share_of_its_oxygens_on_Hf": 0.58}}, "Si_O_Si_bridges": 39, "oxygens_on_one_Si": 18, "O_O_bonds": 0}, "structure_from_the_learned_potentials": {"cell_angstrom": [10.5, 10.5, 29.0], "elements": "Si Si O O O O Si Si O Si Si Si O O Si O O O O O Si Si Si O Si Si O O Si Si O Si O O O O O Si Si O O O O O O O O O O O Si O Si O O O Si O O O Si O O O O O O O O Si Si O O O O O O O O Hf Hf O Hf Hf O O Hf O O Hf Hf O O O Hf O O O O O O O Hf O O Hf Hf Hf Hf O O Hf Hf O O O Hf Hf O O O O O O Hf O O Hf Hf O O O O Hf O O Hf O O O Hf O Hf O O O O V O O O O O O Mg O O O O V Mg O V O O V V V O", "tags": "0101000101110111110101010110000011101111000110111011010110100001100110101222221122222221122112121212111111122221122122211121221212122111112211111111111111111111111111111", "positions_angstrom": [[0.085, 1.847, 6.092], [1.101, 8.264, 9.174], [5.733, 1.923, 8.754], [1.836, 4.12, 11.31], [9.48, 2.924, 5.46], [9.494, 8.159, 6.031], [8.336, 3.964, 6.087], [7.377, 8.767, 16.558], [6.788, 7.422, 5.802], [3.46, 3.765, 11.28], [6.865, 2.008, 9.96], [6.718, 0.741, 12.987], [6.843, 3.628, 5.513], [3.999, 0.324, 17.762], [5.954, 7.734, 10.372], [4.35, 4.961, 11.991], [5.986, 6.108, 10.24], [7.968, 1.492, 13.725], [8.656, 5.58, 5.983], [9.499, 6.596, 13.936], [0.212, 9.227, 6.382], [0.503, 3.11, 11.063], [4.4, 2.756, 8.359], [6.28, 9.935, 16.194], [8.275, 7.118, 6.463], [8.667, 7.22, 9.608], [1.719, 9.235, 10.313], [4.267, 8.167, 5.02], [3.259, 9.254, 5.77], [3.869, 7.798, 8.139], [1.657, 8.867, 5.659], [5.261, 3.991, 5.774], [5.651, 6.826, 13.618], [7.545, 8.178, 10.346], [6.952, 7.887, 17.811], [4.216, 2.88, 5.148], [10.386, 0.806, 18.361], [5.574, 8.448, 13.223], [7.134, 5.083, 10.768], [3.776, 3.385, 9.732], [1.594, 2.156, 5.542], [10.28, 0.24, 5.895], [2.362, 7.375, 8.566], [4.979, 8.214, 9.206], [1.138, 1.649, 10.733], [8.092, 7.309, 8.084], [8.317, 1.647, 9.288], [3.722, 2.508, 12.299], [6.912, 3.601, 10.245], [3.715, 9.208, 7.341], [5.568, 5.3, 13.092], [8.525, 5.739, 10.269], [5.203, 6.975, 5.699], [5.373, 4.155, 14.301], [8.313, 3.641, 7.668], [5.408, 1.171, 13.906], [8.539, 6.426, 15.254], [0.012, 2.103, 7.693], [10.266, 7.496, 9.717], [4.516, 6.73, 7.139], [3.172, 1.799, 5.819], [5.078, 5.465, 5.074], [3.427, 1.845, 7.43], [0.183, 4.155, 15.065], [10.1, 3.518, 9.78], [3.462, 0.288, 5.263], [4.916, 3.97, 7.386], [5.188, 8.311, 11.655], [6.612, 1.203, 11.371], [9.313, 2.744, 8.561], [1.318, 10.405, 14.421], [0.502, 9.185, 8.001], [8.71, 2.432, 16.36], [4.274, 4.274, 22.167], [1.797, 2.518, 23.925], [4.606, 6.023, 23.979], [9.856, 2.516, 23.979], [1.797, 6.021, 23.926], [7.99, 2.467, 20.303], [7.34, 7.816, 19.736], [3.163, 9.52, 22.452], [7.046, 9.522, 23.923], [5.751, 7.769, 23.553], [0.5, 4.265, 23.554], [4.274, 0.771, 22.168], [1.746, 7.771, 21.966], [0.499, 7.767, 23.553], [7.662, 4.091, 18.166], [3.536, 2.068, 15.351], [0.502, 0.766, 23.555], [8.414, 9.519, 22.452], [0.19, 2.603, 20.13], [8.145, 6.044, 20.375], [9.526, 0.768, 22.167], [6.501, 4.18, 16.448], [6.996, 7.767, 21.966], [1.492, 6.601, 15.223], [1.797, 9.518, 23.925], [0.862, 8.842, 17.497], [7.048, 6.022, 23.926], [1.708, 6.272, 18.191], [2.794, 2.261, 20.005], [6.818, 4.605, 19.919], [7.746, 5.036, 15.143], [7.655, 0.994, 18.421], [1.227, 0.864, 19.974], [1.418, 4.283, 19.732], [3.162, 6.022, 22.452], [5.749, 0.769, 23.554], [4.605, 9.519, 23.979], [7.044, 2.518, 23.924], [1.055, 7.393, 19.82], [4.421, 0.116, 15.426], [9.857, 6.017, 23.977], [1.746, 4.27, 21.969], [8.03, 9.724, 20.348], [8.413, 2.516, 22.453], [8.413, 6.017, 22.452], [4.603, 2.523, 23.98], [9.46, 7.914, 18.994], [5.022, 3.994, 19.286], [5.143, 5.422, 16.934], [9.524, 4.265, 22.168], [0.096, 3.996, 18.065], [3.163, 2.522, 22.452], [6.996, 0.769, 21.968], [8.732, 9.635, 16.91], [5.748, 4.271, 23.555], [9.554, 2.555, 14.49], [6.993, 4.271, 21.969], [1.961, 0.073, 12.904], [1.746, 0.772, 21.967], [9.524, 7.768, 22.165], [4.023, 5.84, 18.556], [5.483, 1.476, 19.778], [2.89, 5.926, 20.334], [9.232, 2.56, 18.474], [1.254, 6.744, 12.634], [4.275, 7.771, 22.165], [9.856, 9.517, 23.978], [4.169, 2.459, 18.373], [3.032, 9.809, 20.215], [0.632, 5.359, 16.649], [0.501, 9.478, 19.998], [5.75, 6.348, 19.649], [9.49, 6.376, 16.568], [2.475, 10.21, 15.483], [7.004, 0.816, 19.976], [0.41, 9.058, 14.288], [2.853, 4.018, 18.078], [10.072, 10.18, 11.702], [10.293, 3.279, 12.517], [0.236, 5.778, 20.36], [5.71, 9.411, 19.676], [1.041, 4.735, 13.281], [4.484, 9.051, 14.218], [0.355, 1.162, 14.699], [7.617, 7.76, 15.315], [6.995, 4.998, 12.379], [0.594, 7.352, 14.0], [7.325, 1.066, 16.477], [2.736, 4.147, 14.087], [1.082, 0.003, 11.391], [5.694, 2.363, 16.855], [3.844, 7.977, 18.335], [4.175, 9.501, 18.951], [10.052, 9.396, 18.206], [3.913, 3.027, 14.024], [6.789, 9.59, 13.136]]}, "structure_after_r2SCAN": {"cell_angstrom": [10.5, 10.5, 29.0], "elements": "Si Si O O O O Si Si O Si Si Si O O Si O O O O O Si Si Si O Si Si O O Si Si O Si O O O O O Si Si O O O O O O O O O O O Si O Si O O O Si O O O Si O O O O O O O O Si Si O O O O O O O O Hf Hf O Hf Hf O O Hf O O Hf Hf O O O Hf O O O O O O O Hf O O Hf Hf Hf Hf O O Hf Hf O O O Hf Hf O O O O O O Hf O O Hf Hf O O O O Hf O O Hf O O O Hf O Hf O O O O V O O O O O O Mg O O O O V Mg O V O O V V V O", "tags": "0101000101110111110101010110000011101111000110111011010110100001100110101222221122222221122112121212111111122221122122211121221212122111112211111111111111111111111111111", "positions_angstrom": [[0.085, 1.847, 6.092], [1.095, 8.253, 9.167], [5.733, 1.923, 8.754], [1.782, 4.118, 11.262], [9.48, 2.924, 5.46], [9.494, 8.159, 6.031], [8.336, 3.964, 6.087], [7.236, 8.728, 16.304], [6.788, 7.422, 5.802], [3.403, 3.774, 11.216], [6.866, 1.969, 9.944], [6.564, 0.66, 12.912], [6.843, 3.628, 5.513], [3.814, 0.298, 17.515], [5.952, 7.652, 10.304], [4.288, 4.97, 11.904], [5.982, 6.036, 10.056], [7.786, 1.394, 13.712], [8.656, 5.58, 5.983], [9.442, 6.477, 13.692], [0.212, 9.227, 6.382], [0.489, 3.084, 10.978], [4.4, 2.756, 8.359], [6.116, 9.877, 15.961], [8.275, 7.118, 6.463], [8.669, 7.19, 9.6], [1.707, 9.225, 10.312], [4.267, 8.167, 5.02], [3.259, 9.254, 5.77], [3.869, 7.798, 8.139], [1.657, 8.867, 5.659], [5.261, 3.991, 5.774], [5.481, 6.757, 13.671], [7.534, 8.112, 10.367], [6.785, 7.818, 17.524], [4.216, 2.88, 5.148], [10.185, 0.81, 18.094], [5.424, 8.35, 13.161], [7.114, 5.063, 10.701], [3.736, 3.413, 9.682], [1.594, 2.156, 5.542], [10.28, 0.24, 5.895], [2.362, 7.375, 8.566], [5.005, 8.239, 9.167], [1.161, 1.658, 10.596], [8.092, 7.309, 8.084], [8.333, 1.636, 9.292], [3.656, 2.479, 12.183], [6.929, 3.543, 10.297], [3.715, 9.208, 7.341], [5.477, 5.28, 13.026], [8.526, 5.699, 10.24], [5.203, 6.975, 5.699], [5.312, 4.051, 14.152], [8.313, 3.641, 7.668], [5.23, 1.117, 13.78], [8.482, 6.4, 15.032], [0.012, 2.103, 7.693], [10.266, 7.475, 9.705], [4.516, 6.73, 7.139], [3.172, 1.799, 5.819], [5.078, 5.465, 5.074], [3.427, 1.845, 7.43], [0.096, 4.044, 14.912], [10.092, 3.565, 9.732], [3.462, 0.288, 5.263], [4.916, 3.97, 7.386], [5.125, 8.088, 11.599], [6.552, 1.122, 11.31], [9.313, 2.744, 8.561], [1.154, 10.328, 14.324], [0.502, 9.185, 8.001], [8.529, 2.448, 16.17], [4.027, 4.245, 21.889], [1.551, 2.49, 23.647], [4.36, 5.995, 23.701], [9.61, 2.488, 23.701], [1.551, 5.992, 23.647], [7.751, 2.442, 20.045], [7.119, 7.776, 19.46], [2.917, 9.492, 22.174], [6.8, 9.493, 23.645], [5.505, 7.741, 23.275], [0.253, 4.237, 23.276], [4.027, 0.743, 21.89], [1.499, 7.742, 21.688], [0.252, 7.738, 23.275], [7.465, 4.08, 17.951], [3.317, 1.965, 15.207], [0.256, 0.738, 23.276], [8.168, 9.491, 22.174], [-0.039, 2.581, 19.908], [7.906, 6.008, 20.101], [9.28, 0.739, 21.889], [6.358, 4.157, 16.221], [6.75, 7.738, 21.688], [1.417, 6.465, 14.939], [1.551, 9.49, 23.647], [0.692, 8.846, 17.349], [6.801, 5.993, 23.648], [1.545, 6.337, 17.945], [2.569, 2.243, 19.695], [6.559, 4.583, 19.661], [7.64, 5.038, 14.968], [7.451, 0.974, 18.157], [0.997, 0.864, 19.704], [1.205, 4.274, 19.499], [2.916, 5.994, 22.174], [5.502, 0.741, 23.276], [4.359, 9.491, 23.7], [6.797, 2.49, 23.646], [0.799, 7.417, 19.566], [4.217, 0.026, 15.273], [9.61, 5.989, 23.698], [1.5, 4.241, 21.691], [7.802, 9.69, 20.064], [8.166, 2.488, 22.175], [8.167, 5.989, 22.173], [4.357, 2.494, 23.702], [9.248, 7.899, 18.748], [4.753, 3.975, 19.042], [4.962, 5.357, 16.698], [9.277, 4.237, 21.89], [-0.124, 4.007, 17.867], [2.917, 2.493, 22.174], [6.749, 0.74, 21.689], [8.563, 9.624, 16.681], [5.502, 4.242, 23.277], [9.438, 2.483, 14.348], [6.747, 4.242, 21.691], [1.854, 0.135, 12.852], [1.5, 0.743, 21.689], [9.278, 7.74, 21.886], [3.802, 5.846, 18.276], [5.257, 1.453, 19.462], [2.693, 5.874, 20.063], [9.009, 2.564, 18.261], [1.186, 6.689, 12.38], [4.028, 7.743, 21.887], [9.61, 9.488, 23.7], [3.948, 2.471, 18.063], [2.77, 9.703, 19.915], [0.568, 5.288, 16.454], [0.202, 9.502, 19.804], [5.517, 6.334, 19.376], [9.457, 6.36, 16.322], [2.283, 10.087, 15.403], [6.765, 0.778, 19.695], [0.294, 8.971, 14.066], [2.594, 4.037, 17.76], [10.021, 10.258, 11.571], [10.24, 3.175, 12.411], [0.03, 5.775, 20.095], [5.495, 9.392, 19.403], [0.974, 4.672, 13.192], [4.262, 8.982, 14.048], [0.152, 1.041, 14.646], [7.593, 7.761, 15.05], [6.918, 5.096, 12.308], [0.524, 7.273, 13.748], [7.15, 1.049, 16.178], [2.694, 4.09, 13.958], [1.047, 0.037, 11.303], [5.522, 2.347, 16.62], [3.71, 7.973, 17.964], [3.963, 9.465, 18.674], [9.844, 9.403, 18.001], [3.834, 2.927, 13.919], [6.61, 9.519, 13.055]]}, "run_times": ["melt and quench of 2 cells with the learned potential PET-MAD, 64 runs (169 atoms): 4,422 to 5,879 s each on 4 vCPUs (AMD EPYC).", "r²SCAN relaxation, 128 runs (169 atoms): 109 to 1,428 s each on 16 vCPUs (AMD EPYC, Intel Xeon).", "HSE06 single point, 4 runs (169 atoms): 686 to 1,022 s each on 16 vCPUs (AMD EPYC)."]}